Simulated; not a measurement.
{"formula": "Y(OH)Se", "space_group": "P2_1/m", "property": "band gap", "method": {"name": "HSE06, without phonons or spin–orbit coupling, but for the values that name the coupling", "program": "dft", "known_error": "In our tests on 150 semiconductors to which it gave 1 to 4 eV, HSE06 missed the measured gap by 0.3 eV on average, and was up to about 1 eV too narrow in ionic ones."}, "notes": ["HSE06's band edges were sought on its k-mesh, at points where the ground state's bands lie at or near their edges, and where its own levels pointed to a narrower gap. So a place that symmetry doesn't fix is usually taken from those bands, and is only rough.", "Coordinates of k are in the reciprocal axes of the conventional cell."], "values": {"band_gap_eV": 3.07, "gap_type": "indirect", "valence_top_at": "zone-boundary point k = (0, 0, 0.5)", "conduction_bottom_at": "near k = (0, 0.35, 0)", "least_direct_gap_eV": 3.78, "least_direct_gap_at": "Γ", "band_gap_with_spin_orbit_eV": 3.04}, "structure": {"cell": {"a": 5.707, "b": 4.007, "c": 6.441, "beta": 114.33}, "sites": [["Y", "2e", 0.147, 0.25, 0.2792], ["O", "2e", 0.8315, 0.25, 0.9049], ["H", "2e", 0.6568, 0.25, 0.895], ["Se", "2e", 0.6861, 0.25, 0.3532]], "relaxed_in": "r²SCAN", "starting_structure": "a calculated one, made by putting other elements into a structure from the Materials Project or the Crystallography Open Database and relaxing it with the learned potential PET-OMat"}, "ground_state": {"method": "r²SCAN", "program": "dft", "energy_above_hull_meV_per_atom": 0, "band_gap_eV": 2.54, "magnetic_order": "none"}, "notes_on_the_results": {"notes": ["The gap with spin–orbit coupling is HSE06's, less the 0.03 eV that the coupling takes from the gap in r²SCAN on this structure."]}, "run_times": {"this_property": ["HSE06 single point with band energies (8 atoms, 72 k-points, bands at 4 k-points): 13 s on 16 vCPUs (AMD EPYC).", "r²SCAN+SOC single point with band energies (8 atoms, 72 k-points, with a search for the band edges over many further k-points): 7 s on 16 vCPUs (Intel Xeon).", "Together these used 5.3 vCPU-minutes.", "Of these, the runs added for a study of the band edges with spin–orbit coupling (methods run: r²SCAN+SOC) used 1.9 vCPU-minutes.", "A calculation may also rest on runs that weren't added for it."]}}